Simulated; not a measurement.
{"formula": "Ru2Rh3Pt3", "space_group": "Immm", "property": "plasma frequency and Fermi velocity", "method": {"name": "r²SCAN", "program": "The DFT code and BoltzTraP2 26.3.1", "known_error": "In our tests on 28 metals, its plasma frequencies missed the measured ones by 13% in the median and were mostly too high, most of all in the magnets Fe and FeSn, at 1.7 and 2.6 times the measured."}, "notes": ["BoltzTraP2 interpolated the bands from 6084 irreducible k-points. The sums over the Fermi surface are at 300 K, without spin–orbit coupling. The plasma frequency is Drude's, unscreened. All electrons are taken to have one mean free path λ, which isn't calculated. Correlations that make electrons heavier are left out."], "structure": {"cell": {"a": 3.829, "b": 3.83, "c": 15.519}, "sites": [["Ru", "4i", 0, 0, 0.2506], ["Rh", "2a", 0, 0, 0], ["Rh", "4j", 0.5, 0, 0.3696], ["Pt", "2c", 0.5, 0.5, 0], ["Pt", "4j", 0.5, 0, 0.1283]], "relaxed_in": "r²SCAN", "starting_structure": "a calculated one from the Alexandria database"}, "values": {"plasma_frequency_eV": 6.75, "rms_fermi_velocity_1e5_m_per_s": 5.05, "resistivity_times_mean_free_path_1e-16_ohm_m2": 5.81, "lowest_plasma_frequency_eV": 5.94, "highest_plasma_frequency_eV": 7.2, "resistivity_times_mean_free_path_along_best_axis_1e-16_ohm_m2": 5.14, "resistivity_times_mean_free_path_along_worst_axis_1e-16_ohm_m2": 7.5}, "ground_state": {"method": "r²SCAN", "program": "dft", "energy_above_hull_meV_per_atom": 9, "magnetic_order": "none"}, "notes_on_the_results": {"notes": ["The plasma frequency is 7.20 eV along b, 7.05 along a and 5.94 along c, with a root mean square of 6.75. On their own k-mesh, these sums have 0.97 states per eV and atom at the Fermi level.", "The resistivity times λ is 5.14 × 10⁻¹⁶ Ω m² along b, 5.31 along a and 7.50 along c, with a harmonic mean of 5.81."]}, "run_times": {"this_property": ["r²SCAN single point with band energies (8 atoms, 384 k-points, bands at 128 k-points): 19 s on 4 vCPUs (AMD EPYC).", "r²SCAN single point with band energies, 14 runs (8 atoms, 384 k-points): from 7 s (bands at 278 k-points) to 21 s (bands at 1,014 k-points) on 16 vCPUs (AMD EPYC), summing to 3.9 min.", "BoltzTraP2, band interpolation and Boltzmann transport, 4 runs (8 atoms): from 8 s (12 bands, 128 irreducible k-points) to 29 s (14 bands, 1,972 irreducible k-points) on 4 vCPUs (AMD EPYC), summing to 55 s.", "BoltzTraP2, band interpolation and Boltzmann transport (8 atoms, 14 bands, 6,084 irreducible k-points): 2.1 min on 32 vCPUs (AMD EPYC).", "Together these used 2.2 vCPU-hours."]}}